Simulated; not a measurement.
{"formula": "SrPb2MgCl8", "space_group": "P2/m", "property": "orbital make-up of the electronic states", "method": {"name": "r²SCAN+rVV10, with Löwdin's projections of the states", "program": "our DFT code", "known_error": "In our tests on 61 crystals, our DFT code and VASP agreed within 0.05 eV on a centre and 1 point on a share nine times in ten, but another choice of orbitals often changes a share by 10 to 60% of itself, and typically moves a centre by 0.1 eV, or by 0.3 for an early metal's d and 0.7 for a metal's p."}, "notes": ["Our DFT code projects the states on free atoms' orbitals, made orthogonal by Löwdin's method, and our own script averages over energy, so counts and shares are approximate.", "A shell's centre is the mean energy of the middle 80% of its filled states, over all its element's atoms, and its marks are the means around their 10% and 90% points. Its count includes its share of the bonds, so a formally empty shell has one too.", "Energies are from the valence-band top, and states are counted down to −17 eV. A shell may have gaps between its marks, so its centre is a mean and needn't be a level. Weight in a distant band can pull a mark far out, and the centre too.", "The shares of the highest filled and the lowest empty state are means over any states that are degenerate with them. Those within 0.3 eV can differ, since a flatter band nearby can outweigh that state.", "The rest of the states lies in shells that aren't named, such as most elements' outer s, or in no orbital, as between the atoms. Most metals' empty p shells aren't projected on, so their neighbours' counts and shares take in part of that weight.", "The empty d shell of Sr is projected on for the shares, and not for the counts.", "The d shell of Sr is wide enough to take in part of the neighbours' states, so its weight in the filled states can be too high.", "These states are calculated without spin–orbit coupling, which would split Pb 6p.", "The remaining notes are on the crystal's structure and ground state.", "Without spin–orbit coupling, the gap in r²SCAN+rVV10 of a halide of Tl or Pb is typically about 10% too narrow.", "With spin–orbit coupling a gap in r²SCAN+rVV10 is usually too narrow, so it needn't be nearer the real one than the gap without."], "structure": {"cell": {"a": 6.307, "b": 8.394, "c": 6.526, "beta": 90.26}, "sites": [["Sr", "1a", 0, 0, 0], ["Pb", "2l", 0.5, 0.2653, 0.5], ["Mg", "1b", 0, 0.5, 0], ["Cl", "2m", 0.2531, 0, 0.6389], ["Cl", "2n", 0.2211, 0.5, 0.6781], ["Cl", "4o", 0.2315, 0.279, 0.1402]], "relaxed_in": "r²SCAN+rVV10", "starting_structure": "a calculated one from the Alexandria database"}, "values": {"filled_shells": {"Pb 6s": {"electrons_per_atom": 2.0, "centre_eV": -5.91, "lower_mark_eV": -7.7, "upper_mark_eV": -0.4}, "Pb 6p": {"electrons_per_atom": 1.2, "centre_eV": null, "lower_mark_eV": null, "upper_mark_eV": -2.0}, "Cl 3p": {"electrons_per_atom": 5.6, "centre_eV": -1.92, "lower_mark_eV": -3.2, "upper_mark_eV": -0.8}}, "shares_within_0.3_eV_of_the_valence_band_top_percent": {"Cl 3p": 79, "Pb 6s": 19, "the rest": 1}, "shares_within_0.3_eV_of_the_conduction_band_bottom_percent": {"Pb 6p": 68, "Cl 3p": 10, "Sr 4d": 2, "the rest": 19}, "shares_of_the_highest_filled_state_percent": {"Cl 3p": 79, "Pb 6s": 19, "Sr 4d": 1, "the rest": 1}, "shares_of_the_lowest_empty_state_percent": {"Pb 6p": 75, "Cl 3p": 5, "Sr 4d": 1, "the rest": 19}}, "ground_state": {"method": "r²SCAN+rVV10", "program": "our DFT code", "energy_above_hull_meV_per_atom": 77, "magnetic_order": "none"}, "notes_on_the_results": {"notes": ["Part of Pb 6p lies far down, among the s bands, which pull its lower mark down to −14.2 eV, and can pull its centre too, which comes out at −4.68 eV, so neither is given as a value."]}, "run_times": {"this_property": ["Our DFT code, r²SCAN+rVV10 single point with density of states, 2 runs (12 atoms, 48 k-points, 567-point k-mesh for the density of states): 28 to 49 s each on 16 vCPUs (Intel Xeon).", "Of these, the runs added for the analysis of the shells (methods run: r²SCAN+rVV10) used 7.5 vCPU-minutes.", "Of these, the runs added for the analysis of the band edges (methods run: r²SCAN+rVV10) used 13 vCPU-minutes.", "A calculation may also rest on runs that weren't added for it."]}}